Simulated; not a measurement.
{"formula": "Cs2AgCuCl4", "space_group": "Fddd", "property": "Bader charges", "method": {"name": "r²SCAN+rVV10, with Bader's analysis of the density", "program": "our DFT code", "known_error": "In our tests on over 100 crystals, our DFT code's and VASP's mean charges of an element differed by 0.01 e in the median, and by about 0.3 e at most, in perchlorates, where our DFT code's match a calculation with all the electrons."}, "notes": ["A Bader charge is not an oxidation state: in a salt it's usually smaller, and in an alloy it also counts how the atoms share the space.", "Our own script averages the atoms' charges, and gives any maximum of the density on a bond between two like atoms of a non-metal or metalloid to those atoms.", "The remaining notes are on the crystal's structure and ground state.", "r²SCAN binds monovalent Cu in halides too weakly against divalent Cu and the metal, by 0.3 to 0.5 eV for each Cu atom in our tests against measurement. So it makes the real CuCl, CuBr and CuI unstable, and halides with less Cu too stable.", "r²SCAN+rVV10 puts Cu's and Ag's filled d levels too high, so such a compound's gap is typically 1 to 2 eV too narrow, and can close."], "structure": {"origin_choice": 2, "cell": {"a": 5.609, "b": 13.975, "c": 24.323}, "sites": [["Cs", "16g", 0.125, 0.125, 0.3007], ["Ag", "8a", 0.125, 0.125, 0.125], ["Cu", "8b", 0.125, 0.125, 0.625], ["Cl", "32h", 0.0991, 0.2679, 0.819]], "relaxed_in": "r²SCAN+rVV10", "starting_structure": "a calculated one from the Alexandria database"}, "values": {"mean_charges_e": {"Cs": 0.87, "Ag": 0.48, "Cu": 0.61, "Cl": -0.71}, "mean_basin_volumes_Å3": {"Cs": 38.4, "Ag": 21.4, "Cu": 14.2, "Cl": 31.3}}, "ground_state": {"method": "r²SCAN+rVV10", "program": "our DFT code", "energy_above_hull_meV_per_atom": 47, "magnetic_order": "none"}, "run_times": {"this_property": ["Our DFT code, r²SCAN+rVV10 single point with Bader charges (16 atoms, 80 k-points): 19 s on 16 vCPUs (Intel Xeon)."]}}